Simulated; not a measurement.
{"formula": "Ni8Pt6Cu", "space_group": "P-1", "property": "relaxed structure and formation energy", "method": {"name": "r²SCAN", "program": "dft", "known_error": "On magnetic metals in our tests, it missed measured formation enthalpies by 0.08 eV per atom and volumes by 2% on average. Its competing phases and elements may have used any of our builds. Put on one zero, their energies agreed within 0.13 meV per atom in nine of ten, but about one magnetic run in fifty ended in another state."}, "notes": ["A learned potential took the relaxation's first steps, and DFT finished it. No distortion of lower symmetry was looked for, except any that an order of spins or orbitals brings, so the crystal may be unstable against one.", "The values with spin–orbit coupling rest on a further run, with no atom moved and the spins started along c. All the others leave it out.", "The hull is built from a list of measured and predicted phases of these elements, in the same method. Most of those were relaxed by a learned potential and then loosely by DFT, which in a few left the potential's cell as it was.", "In our tests the cohesive energies of 22 transition metals missed by 0.4 eV per atom on average, and a compound carries its elements' errors in proportion.", "The states at the Fermi level are averaged over about 0.1 eV.", "A label such as Ni1 counts that element's sites, in the structure's order.", "The formation energy is relative to ferromagnetic fcc Ni, fcc Pt and fcc Cu.", "Our list of phases has no other structure of this formula, so none was compared.", "r²SCAN can give a metal moments that are too large, or that the real one lacks, and can choose the wrong order."], "values": {"formation_energy_eV_per_atom": -0.091, "energy_above_hull_meV_per_atom": 31, "cohesive_energy_eV_per_atom": 5.1, "band_gap_eV": 0.0, "states_at_fermi_level_per_eV_per_atom": 0.92, "unenhanced_sommerfeld_coefficient_mJ_per_K2_per_mol_of_atoms": 2.17, "density_g_per_cm3": 14.83, "volume_Å3_per_atom": 12.72, "magnetic_order": "ferromagnetic", "kind_of_order_is_decided_in_this_method": true, "net_moment_μB_per_formula_unit": 8.58, "formation_energy_with_spin_orbit_eV_per_atom": -0.086, "band_gap_with_spin_orbit_eV": 0.0, "states_at_fermi_level_with_spin_orbit_per_eV_per_atom": 0.97, "dimensions_of_bonding": 3, "is_polar": false, "nearest_neighbours_Å": {"Ni–Pt": 2.54, "Pt–Cu": 2.59}, "neighbours": {"Ni1 and Ni3": "6 Pt at 2.54 to 2.66 Å and 6 Ni at 2.58 to 2.67 Å [cuboctahedron]", "Ni2": "6 Pt at 2.55 to 2.68 Å, 5 Ni at 2.58 to 2.62 Å and 1 Cu at 2.65 Å [cuboctahedron]", "Ni4": "6 Pt at 2.55 to 2.66 Å, 4 Ni (3 at 2.59 and 1 at 2.65 Å) and 2 Cu at 2.60 and 2.65 Å [cuboctahedron]", "Pt1, Pt2 and Pt3": "8 Ni at 2.54 to 2.68 Å, 1 Cu at 2.59 to 2.68 Å and 3 Pt at 2.63 to 2.70 Å [cuboctahedron]", "Cu": "6 Pt (4 at 2.59 and 2 at 2.68 Å) and 6 Ni (2 at 2.60 and 4 at 2.65 Å) [cuboctahedron]"}, "lowest_mixture_of_other_formulas": [{"formula": "NiPt", "space_group": "P4/mmm", "share_of_atoms": 0.467, "formation_energy_eV_per_atom": -0.132, "structure_is_from": "the Materials Project"}, {"formula": "Ni3Pt", "space_group": "Pm-3m", "share_of_atoms": 0.4, "formation_energy_eV_per_atom": -0.09, "structure_is_from": "the Materials Project"}, {"formula": "PtCu", "space_group": "R-3m", "share_of_atoms": 0.133, "formation_energy_eV_per_atom": -0.184, "structure_is_from": "the Materials Project"}], "energy_above_that_mixture_meV_per_atom": 31}, "structure": {"cell": {"a": 4.57, "b": 6.906, "c": 6.916, "alpha": 95.18, "beta": 108.61, "gamma": 109.13}, "sites": [["Ni", "2i", 0.0612, 0.4679, 0.3323], ["Ni", "2i", 0.2679, 0.8634, 0.3328], ["Ni", "2i", 0.3304, 0.3325, 0.6669], ["Ni", "2i", 0.3956, 0.8012, -0.0006], ["Pt", "2i", 0.1451, 0.9413, 0.6727], ["Pt", "2i", 0.1938, 0.3962, 0.9942], ["Pt", "2i", 0.476, 0.2764, 0.3423], ["Cu", "1a", 0, 0, 0]], "relaxed_in": "r²SCAN", "before_relaxation": {"source": "a calculated one from the Alexandria database", "space_group": "P-1", "cell": {"a": 4.614, "b": 6.954, "c": 6.975, "alpha": 95.06, "beta": 108.65, "gamma": 109.01}, "sites": [["Ni", "2i", 0.0617, 0.4676, 0.3328], ["Ni", "2i", 0.2706, 0.8638, 0.3329], ["Ni", "2i", 0.3315, 0.3327, 0.667], ["Ni", "2i", 0.3968, 0.8014, 0.0005], ["Pt", "2i", 0.1428, 0.9395, 0.6724], ["Pt", "2i", 0.1937, 0.3957, 0.9934], ["Pt", "2i", 0.4751, 0.2751, 0.3419], ["Cu", "1a", 0, 0, 0]]}}, "run_times": {"relaxation_and_ground_state": ["The learned potential PET-OMat, first guess at the structure, which DFT may not use (15 atoms): 14 s on 4 vCPUs (AMD EPYC).", "r²SCAN single point, 55 runs: from 24 s (15 atoms, 60 k-points, spin-polarised) to 4.6 min (30 atoms, 162 k-points, spin-polarised, light settings) on 16 vCPUs, summing to 1.8 h.", "r²SCAN relaxation, 2 runs (spin-polarised, 5 steps): 1.8 min (15 atoms, 240 k-points) and 5.2 min (30 atoms, 120 k-points) on 16 vCPUs (Intel Xeon).", "r²SCAN single point with band energies, 3 runs (15 atoms, 528 k-points, spin-polarised): from 1.9 min (bands at 236 k-points) to 3.0 min (bands at 237 k-points) on 16 vCPUs (Intel Xeon), summing to 7.4 min.", "r²SCAN single point with density of states (15 atoms, 108 k-points, 864-point k-mesh for the density of states, spin-polarised): 1.9 min on 16 vCPUs (Intel Xeon).", "r²SCAN+SOC single point with density of states (15 atoms, 108 k-points, 864-point k-mesh for the density of states): 5.7 min on 16 vCPUs (Intel Xeon).", "Together these used 34 vCPU-hours."]}}